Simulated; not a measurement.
{"formula": "OsSi", "space_group": "P2_13", "property": "relaxed structure and ground state", "method": {"name": "OFR2", "program": "VASP 6.6.1", "in_general": "The crystal is relaxed with density functional theory in VASP, a plane-wave PAW code, using OFR2, a meta-GGA functional that takes the density's Laplacian in place of the orbitals' kinetic energy, with spin. DFT starts from a learned potential's guess (PET-MAD or PET-OMat) where that lies near the starting structure, and from the starting structure too where the guess goes far. A few collinear magnetic orders are tried wherever a moment survives, and the relaxation keeps the starting symmetry unless such an order lowers it. All this is at 0 K, for perfectly ordered crystals, without zero-point energy, spin–orbit coupling, a Hubbard U or long-range dispersion forces. VASP gives the energies, forces and stresses, and our own optimiser moves the atoms and the cell, with the stress corrected for the finite cutoff. In our tests 14 of 17 magnets with up to four atoms gave a result, for 4 to 38 core-hours each, and most larger ones hadn't after three hours on 16 CPUs. Its stress missed its energy's slope by enough to move the volumes of elemental H, Mn and Fe by 4 to 5%, and its forces on Zr were noisy by up to 0.08 eV/Å. Two elements that it doesn't take here converged in it to energies that seem too low by over 0.1 eV per atom, and a compound could do the same.", "caveats": ["In our tests this functional took one or more elements, which it isn't run on, to energies that seem too low by over 0.1 eV per atom. A compound could do the same."]}, "structure": {"cell": {"a": 4.754}, "sites": [["Os", "4a", 0.1265, 0.1265, 0.1265], ["Si", "4a", 0.4144, 0.4144, 0.4144]], "relaxed_in": "OFR2", "starting_structure": "a measured one from the Crystallography Open Database", "before_relaxation": {"space_group": "P2_13", "cell": {"a": 4.729}, "sites": [["Os", "4a", 0.11, 0.11, 0.11], ["Si", "4a", 0.41, 0.41, 0.41]]}}, "values": {"volume_Å3_per_atom": 13.43, "density_g_per_cm3": 13.5, "formation_energy_eV_per_atom": -0.312, "band_gap_eV": 0.52, "least_direct_gap_eV": 0.58, "magnetic_order": "none"}, "measured": ["Measured at an unlisted temperature: a = 4.729 Å (Korst et al., Journal of Physical Chemistry 61, 1541, 1957; COD 1527671). The relaxed volume is 1.6% larger. In the measured cell, the relaxed fractional coordinates put every atom within 0.14 Å of its measured place."], "notes_on_the_results": {"notes": ["Relaxed OsSi: space group P2_13, 8 atoms in the primitive cell, 13.43 Å³ per atom, 13.50 g/cm³", "Neighbours: Os has 7 Si (1 at 2.37, 3 at 2.41 and 3 at 2.77 Å) and 6 Os at 2.91 Å. Si has 7 Os (1 at 2.37, 3 at 2.41 and 3 at 2.77 Å). The shortest Si–Si distance is 2.96 Å.", "Formation energy: −0.312 eV per atom, from hcp Os (space group P6_3/mmc) and Si (space group Fd-3m).", "Magnetism: no moments survive from a start with parallel spins.", "Band gap (OFR2): 0.52 eV, indirect, from a point near k = (0.28, 0, 0) to a point near k = (0.39, 0.09, 0). At their nearest, the two edges' k-points lie 0.18 Å⁻¹ apart. The least direct gap is 0.58 eV, at a point near k = (0.35, 0.03, 0). Here k is in the reciprocal axes of the conventional cell."]}, "run_times": {"this_calculation": ["VASP, OFR2 single point, 3 runs (8 atoms): from 54 s (256 k-points) to 69 s (250 k-points) on 4 vCPUs (AMD EPYC), summing to 3.2 min.", "The learned potential PET-OMat, finite-difference Hessian to precondition DFT's relaxation (8 atoms): 10 s on 4 vCPUs (AMD EPYC).", "VASP, OFR2 relaxation (8 atoms, 5×5×5 k-mesh, 3 steps): 2.5 min on 4 vCPUs (AMD EPYC).", "VASP, OFR2 single point with band energies (8 atoms, 250 k-points, bands at 115 k-points): 3.5 min on 4 vCPUs (AMD EPYC).", "Together these used 38 vCPU-minutes."]}}